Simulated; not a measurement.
{"formula": "Fe2Sb3Se", "space_group": "Pm", "property": "band gap", "method": {"name": "HSE06, without phonons or spin–orbit coupling", "program": "dft", "known_error": "In our tests HSE06 left no gap in two magnets that are measured to have one of about 1 eV or more."}, "notes": ["The calculation keeps the crystal's symmetry, so it could miss a gap that needs orbitals or charges to order, or atoms to pair.", "The remaining notes are on the crystal's structure and ground state.", "r²SCAN can give a metal moments that are too large, or that the real one lacks, and can choose the wrong order.", "r²SCAN puts the magnetic metals Cr, Fe and Co too low in energy beside many of their compounds, so this crystal's energy above the hull may be too high."], "caution": "Some of these results are doubtful; see the notes after them.", "structure": {"cell": {"a": 5.452, "b": 3.463, "c": 6.394, "beta": 91.58}, "sites": [["Fe", "1a", 0, 0, 0], ["Fe", "1b", 0.4731, 0.5, 0.4808], ["Sb", "1a", 0.1792, 0, 0.6372], ["Sb", "1a", 0.7827, 0, 0.3457], ["Sb", "1b", 0.6853, 0.5, 0.8505], ["Se", "1b", 0.286, 0.5, 0.1298]], "relaxed_in": "r²SCAN", "starting_structure": "a calculated one from the Open Quantum Materials Database"}, "values": {"band_gap_eV": 0.0}, "ground_state": {"method": "r²SCAN", "program": "dft", "energy_above_hull_meV_per_atom": 121, "band_gap_eV": 0.0, "band_gap_with_spin_orbit_eV": 0.0, "magnetic_order": "ferrimagnetic"}, "notes_on_the_results": {"notes": ["Neither spin has a gap at the Fermi level in HSE06.", "HSE06's state is the lower of two that were found with the d or f orbitals filled differently, by 4 meV per atom.", "The moments change markedly in HSE06: one on Fe is 2.85 μB, against 1.79 μB in r²SCAN."]}, "run_times": {"this_property": ["HSE06 single point with band energies, 2 runs (6 atoms, 120 k-points, bands at 11 k-points, spin-polarised): 59 to 62 s each on 16 vCPUs (AMD EPYC).", "PBEsol+U single point, 4 runs (6 atoms, 30 k-points, spin-polarised): 7 to 12 s each on 4 vCPUs (AMD EPYC), summing to 40 s.", "PBEsol+U search for the lowest filling of the orbitals (6 atoms, 30 k-points, spin-polarised, light settings): 64 s on 4 vCPUs (AMD EPYC).", "Together these used 39 vCPU-minutes."]}}